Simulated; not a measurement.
{"film": "amorphous MgAl₂O₄", "guest": "K", "method": "Plane-wave PAW DFT in our DFT code, at Γ, in fixed periodic cells with one added atom of the guest. Many starts were proposed by a learned potential, and r²SCAN found every structure here, with a cutoff of 330 eV, coarse grids and a held total spin. Energies are single points at those structures, with a free spin and the program's search for lower electronic states, in r²SCAN, r²SCAN+rVV10 and PBEsol at 570 eV, and in HSE06 and DD-PBE0 at 510 eV. (The cutoffs are smooth, and the program's warnings quote their upper ends, 10% higher.) Another method may prefer another site, spin or path than r²SCAN's. DD-PBE0 is PBE0 with 1/ε∞ of exact exchange, here 0.36. A full shell with a wide gap was tested for a magnetic state only in r²SCAN. There is no spin–orbit coupling, and no thermal or zero-point term. A cell's highest filled and lowest empty Kohn–Sham levels are given where they lie at the guest, shifted for its images, which can put them outside the gap.", "cells": "The film is modelled by 6 periodic cells, with no surface, which were chosen from 8 for a low energy and a wide gap. First the learned potential PET-MAD-S 1.6 quenched them from the melt at a median rate of about 60 K/ps, with springs to keep hot anions from pairing. r²SCAN, in an earlier build of our DFT code, then aged each by keeping whichever of over 100 local disturbances lowered it, and r²SCAN+rVV10 relaxed it to zero stress. This record uses 2 of them.", "check_against_measurements": "We found no measured energy of solution or charge level to check these against. Ten ions' bonds in silica, two silicate glasses and As₂Se₃ were a mean of 3.7% from those in X-ray absorption, and mostly too long, which missed our mark of 3%. The measured ions have compensating charges nearby, which these lack, and six are in a glass of another composition.", "known_errors": "Cells scatter by a median 0.14 eV, and in 10 trials another seed's first search moved the stablest energy by a mean of 0.15 eV (each about 6% of a typical one), and at worst by 0.65 eV. In cells four times as large, 9 energies at charge +1 moved by a mean of 0.02 eV (about 1%), 16 at +2 by 0.10 eV (2%), and 10 at higher charges by 0.25 eV (5%), and at worst by 0.53 eV. About a tenth of charged sites have a potential that is centred away from the guest, and can be further off. VASP's r²SCAN, at the same structures, differed from 21 energies of solution by a mean of 0.04 eV (1.5%). A search twice as hard found a site over 0.1 eV lower for 16 of 81 charges, and ended that much higher for 3. Real films have rarer and deeper sites, and other defects, than a few small cells do, and their density may differ.", "film_alone": {"atoms_in_a_cell": {"Al": 30, "Mg": 15, "O": 60}, "density_g_per_cm3": 3.11, "r²SCAN_permittivity_at_Γ_as_a_median_of_three_cells": {"static": 8.49, "optical": 2.79}, "gap_at_Γ_eV": {"r²SCAN": 4.29, "r²SCAN+rVV10": 4.22, "PBEsol": 3.54, "HSE06": 5.33, "DD-PBE0": 7.17}}, "definitions": "An energy of solution is that of moving one atom from its own crystal (bcc K, relaxed in each semilocal method on a dense mesh), or from the vacuum, to the lowest site found in a cell. Any electrons go to or from the middle of that method's gap. A real contact sets another Fermi level, and each eV higher adds the charge × 1 eV, so a negative energy needn't mean that the metal dissolves. A charge is the whole cell's, and needn't be the guest's oxidation state. Its images are corrected by Kumagai and Oba's scheme. Charges from 0 to +1 were tried. A learned potential relaxed over 100 starts in a cell, in its voids and its bonds, and at each charge r²SCAN relaxed the lowest few and some others. The guest replaces no atom, so a slow reaction with the film could end lower. A charge has values only if r²SCAN leaves no loose electron, hole or spin in the film in at least half of the cells, though the film's own bonds may take up or give a pair of electrons. A level under 0 or over the gap lies in a band. Two of the film's atoms count as bonded up to 0.33 Å over their covalent radii's sum, unless both are Si, Ge, B or P and they share two or more N, O or C neighbours. A bond is listed as broken or made only if their distance also changes by over 0.5 Å, and a metal's contacts with metals, Si or Ge aren't listed.", "stablest_charge_at_mid-gap": {"r²SCAN": "+1", "r²SCAN+rVV10": "+1", "PBEsol": "+1", "HSE06": "+1", "DD-PBE0": "+1"}, "its_mean_energy_of_solution_eV": {"from_its_crystal": {"r²SCAN": -1.13, "r²SCAN+rVV10": -1.37, "PBEsol": -1.1}, "from_the_free_atom": {"r²SCAN": -1.97, "r²SCAN+rVV10": -2.29, "PBEsol": -2.03, "HSE06": -2.02, "DD-PBE0": -2.37}}, "references'_moments_μB": {"the_free_atom": 1.0}, "methods_agree_on": {"the_sign_from_its_crystal": true, "the_sign_from_the_free_atom": true}, "by_charge": {"+1": {"mean_from_its_crystal_eV": {"r²SCAN": -1.13, "r²SCAN+rVV10": -1.37, "PBEsol": -1.1}, "mean_from_the_free_atom_eV": {"r²SCAN": -1.97, "r²SCAN+rVV10": -2.29, "PBEsol": -2.03, "HSE06": -2.02, "DD-PBE0": -2.37}, "r²SCAN_lowest_sites": {"cell 1": {"from_its_crystal_eV": -0.2, "charge_correction_in_that_eV": 0.19, "film's_bonds_changed": {"broken": {"Al–O": 1, "Mg–O": 5}, "made": {"Al–O": 1, "Mg–O": 5}}, "neighbours_Å": "O 2.54, O 2.55, O 2.58, O 2.67, O 2.75, O 2.79, O 2.79, O 2.87", "guest's_Bader_charge_e": 0.81, "cell's_moment_μB": 0, "atoms_within_3.6_Å_of_the_guest_xyz": "O -2.51 0.35 0.22; O -1.11 -1.92 1.26; O 2.22 1.31 0.10; O -0.76 -1.95 -1.65; O 0.72 -0.27 2.64; O -0.39 2.52 -1.13; O 0.39 2.34 1.46; O 0.91 -0.06 -2.72; Al 1.08 2.71 -0.16; Al -2.66 -1.28 0.82; Al 0.34 -2.10 2.28; Mg 1.87 1.38 2.14; Al 0.73 -1.82 -2.49; Mg -2.09 1.83 -1.74; Mg 2.32 1.21 -2.14; Mg -0.81 -3.28 -0.19; O 3.06 -1.35 0.91; O 0.99 -3.26 0.90; O -1.95 0.26 -2.98"}, "cell 2": {"from_its_crystal_eV": -2.06, "charge_correction_in_that_eV": 0.27, "film's_bonds_changed": "none", "neighbours_Å": "O 2.64, O 2.65, O 2.67, O 2.76, O 2.90, O 2.90, O 2.94, O 3.04, O 3.12, Mg 3.18", "guest's_Bader_charge_e": 0.83, "cell's_moment_μB": 0, "atoms_within_3.6_Å_of_the_guest_xyz": "O 0.03 1.07 2.42; O 1.62 2.09 0.08; O -1.10 0.48 -2.38; O 0.14 -2.12 -1.76; O 0.85 -2.56 1.09; O -2.61 1.27 -0.04; O 1.55 0.63 -2.42; O 2.69 -1.31 -0.54; O -2.21 -1.05 1.94; Al -1.17 -1.28 -2.60; Mg -3.11 -0.64 0.22; Mg 1.97 1.57 1.99; Al -1.22 -0.01 3.05; O -2.52 -1.62 -1.38; Al 2.44 -1.86 1.21; Al -2.43 1.43 -1.77; Mg 1.88 -1.37 -2.38; Al 0.52 -3.26 -0.50; Al 2.44 1.78 -1.49; O 3.17 -0.12 1.55"}}}}, "charges_with_no_value": {"0": "In r²SCAN an electron lies in the film, away from the guest, in most or all of the cells."}, "run_times": ["the guest's starting places, by geometry alone, 2 runs: 10 s each on 4 vCPUs (Intel Xeon).", "relaxations with a learned potential, and not DFT, 8 runs (106 atoms): 9 to 24 s each on one shared H100.", "relaxations at each charge, in r²SCAN at the searches' cutoff, in our DFT code, 2 runs (106 atoms): 256 to 419 s each on 8 vCPUs (AMD EPYC, Intel Xeon).", "single points in r²SCAN, then r²SCAN+rVV10, then PBEsol, with the search for lower states, in our DFT code, 4 runs (105 to 106 atoms): 45 to 82 s each on 8 vCPUs (AMD EPYC, Intel Xeon).", "single points in HSE06, then DD-PBE0, with the search for lower states, in our DFT code, 2 runs (105 atoms): 14 to 19 s each on one H200.", "single points in HSE06, then DD-PBE0, with the search for lower states, in our DFT code, 2 runs (106 atoms): 14 to 25 s each on one H100.", "relaxations of the film with the guest taken out, in r²SCAN at the searches' cutoff, in our DFT code, 2 runs (105 atoms): 27 to 38 s each on 4 vCPUs (AMD EPYC, AMD EPYC 9755).", "single points in r²SCAN, with the search for lower states, in our DFT code (105 atoms): 37 s on 8 vCPUs (AMD EPYC).", "the free atom in r²SCAN, in our DFT code (1 atoms): 40 s on 8 vCPUs (AMD EPYC).", "the free atom in r²SCAN+rVV10, in our DFT code (1 atoms): 37 s on 8 vCPUs (AMD EPYC).", "the free atom in PBEsol, in our DFT code (1 atoms): 19 s on 8 vCPUs (AMD EPYC).", "the free atom in HSE06, in our DFT code (1 atoms): 25 s on 8 vCPUs (AMD EPYC).", "the free atom in DD-PBE0, in our DFT code (1 atoms): 47 s on 8 vCPUs (AMD EPYC).", "the guest's own crystal, relaxed in r²SCAN, in our DFT code (1 atoms): 12 s on 8 vCPUs (AMD EPYC).", "the guest's own crystal, relaxed in r²SCAN+rVV10, in our DFT code (1 atoms): 15 s on 8 vCPUs (AMD EPYC).", "the guest's own crystal, relaxed in PBEsol, in our DFT code (1 atoms): 11 s on 8 vCPUs (AMD EPYC)."]}